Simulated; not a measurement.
{"formula": "Si3P4", "space_group": "P-43m", "property": "point defect", "of": {"defect": "N on P's site"}, "method": {"name": "HSE06 supercell at one k-point, with the atoms held where r²SCAN left them after a search in PBEsol, and corrected for its size", "program": "VASP 6.6.1, with our DFT code for the band gap and the permittivities, and pydefect 0.10.1 for the correction"}, "notes": ["An electron that might trap itself beside it wasn't sought. Only the nearest neighbours are listed, so longer bonds may be left out."], "structure": {"cell": {"a": 5.083}, "sites": [["Si", "3c", 0, 0.5, 0.5], ["P", "4e", 0.2274, 0.2274, 0.2274]], "relaxed_in": "r²SCAN", "starting_structure": "a calculated one from the Alexandria database"}, "values": {"host_band_gap_eV": 1.02, "stable_charges": [0], "transition_levels": []}, "ground_state": {"method": "r²SCAN", "program": "our DFT code", "energy_above_hull_meV_per_atom": 31, "magnetic_order": "none"}, "notes_on_the_results": {"notes": ["Charges from +2 to −2 were calculated, in a supercell of 56 atoms whose images lie 10.2 Å apart. There, at one mean-value k-point, away from Γ, VASP relaxed 16 defect structures with PBEsol, and then, with r²SCAN, the best at each charge that the defect held. A relaxation stops, often at its first step in the second functional, once it is predicted to gain under 4 meV more in the first or 8 meV in the second, and that gain is counted. One that runs out of steps may have up to 50 meV left. The size correction (after Kumagai and Oba) uses a static permittivity of 13.1.", "VASP then ran HSE06 on two of the defect's structures and on the perfect cell, with the atoms held. Those are the states that were stable in r²SCAN or might become so, and the hybrid hasn't tested any other charge. The valence-band top is the perfect cell's highest level, moved by r²SCAN's step from its k-point to the true top, and the gap of 1.0 eV is HSE06's by our DFT code.", "The defect is neutral at every Fermi level, with no level found in the gap. No positive state was found to be stable in the gap (though the crossing (+1/0) lies only 0.04 eV inside the valence band). No negative state was found to be stable in the gap.", "Counting from the valence-band top, the study from r²SCAN's energies, in the same gap, has no level in the gap.", "At a charge of 0, it has 3 Si at 1.82 Å, where P had 3 Si at 2.27 Å, and lies 0.6 Å off the site.", "The remaining notes are on the crystal's structure and ground state.", "At its size, the gap in r²SCAN is typically 20 to 40% too narrow, by our tests, and can be under half the real one."], "on_the_method": {"known_error": "This sort of defect wasn't checked systematically, but donors' levels deeper than 0.1 eV were 0.3 eV from measured ones on average, and anion vacancies' 0.5 eV."}}, "run_times": {"this_property": ["Our DFT code, r²SCAN single point (7 atoms, 5×5×5 k-mesh): 3 s on 4 vCPUs (Intel Xeon 6975P-C).", "Our DFT code, HSE06 single point with band energies (7 atoms, 108 k-points, bands at 2 k-points): 15 s on 16 vCPUs (AMD EPYC).", "Our DFT code, r²SCAN single point with band energies (7 atoms, 128 k-points, bands at 4 k-points): 4 s on 4 vCPUs (AMD EPYC).", "Our DFT code, r²SCAN DFPT Γ-point phonons, permittivity and Born charges with their ground state (7 atoms, 500 k-points, 14×14×14 k-mesh for the density and further k-points of its own for the field's response): 45 s on 16 vCPUs (AMD EPYC).", "pydefect, finite-size charge corrections, 16 runs: 2 to 3 s each on 4 vCPUs, summing to 34 s.", "Its runs, timed or not, include those on the perfect crystal, and the semilocal search for the defect's structures."]}}